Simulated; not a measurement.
{"series": "RhO(Cp)* → RhO* + (Cp)* (Cp is cyclopentadienyl, C5H5), on the clean faces of conductors", "what_changes": "the face", "about": "These values are gathered from the members' own records, and the series may have further members that aren't given here. A pair of members is compared in the methods that have both. The methods disagree on it if two put it in opposite orders, each by more than any stated margin, and it's otherwise too close to tell if one is within that margin. Signs are counted likewise. A percentage is null where the mean size is within the margin. Agreement between methods doesn't show that they're right.", "quantities": [{"quantity": "the reaction's energy, in eV", "methods_and_checks": ["Plane-wave PAW DFT. rev-vdW-DF2 made the structures and vibrations, from starts that learned potentials proposed, and r²SCAN+rVV10, optB88-vdW and RPBE are single points on those structures. optB88-vdW is close kin to rev-vdW-DF2, so their agreement shows little, and RPBE has no dispersion, so it binds large fragments too weakly. A star marks what is adsorbed. Each fragment is alone in its cell on a clean face, where a film that grows is crowded and rough. Energies are electronic, with no zero-point energy unless they say so. Against 9 binding energies of H, O and small molecules on Ru, Rh and Ir, derived from measurements, the mean absolute error was 0.33 eV (29% of the mean size) in rev-vdW-DF2, 0.49 (43%) in r²SCAN+rVV10, 0.33 (29%) in optB88-vdW and 0.29 (25%) in RPBE. In rev-vdW-DF2, all of them were too strong. RPBE's error is mostly that of NH₃ and two alkanes, which it binds too weakly or not at all. In rev-vdW-DF2, 7 differences between them of over 0.2 eV (0.61 on average) were 25% off, and 100% had the right sign. So rev-vdW-DF2 missed our pass mark (0.2 eV and 25%, with differences under 50% off and 85% right in sign). Trends between faces are barely tested. No measured case had a halogen, a precursor or a large ligand, or was on Mo or a compound. In all 26 whole reactions that were checked against tabulated enthalpies (of metal halides, carbonyls and RuO₄), all four methods put the way from the gaseous precursor to the film too far uphill, by a mean 1.6 to 1.9 eV a molecule (47% to 57% of the mean size). Their spread doesn't show this error, and how it's shared among the steps is unknown."], "members": [{"member": "Rh(100)", "rev-vdW-DF2": -0.25, "r²SCAN+rVV10": -0.33, "optB88-vdW": -0.28, "RPBE": -0.24}, {"member": "Rh(111)", "rev-vdW-DF2": 0.07, "r²SCAN+rVV10": 0.02, "optB88-vdW": 0.15, "RPBE": 0.62}, {"member": "Rh(211)", "note": "RhO(Cp)* is 0.36 eV higher in rev-vdW-DF2 in the lowest pose found with no bond past the usual limit.", "rev-vdW-DF2": -0.07, "r²SCAN+rVV10": -0.03, "optB88-vdW": -0.1, "RPBE": -0.15}], "agreement": {"margin": 0.05, "all methods but RPBE": {"on_each_member's_sign": {"agree": 1, "disagree": 0, "too_close_to_tell": 2}, "on_each_pair's_order": {"agree": 2, "disagree": 0, "too_close_to_tell": 1}}, "all methods": {"on_each_member's_sign": {"agree": 1, "disagree": 0, "too_close_to_tell": 2}, "on_each_pair's_order": {"agree": 2, "disagree": 0, "too_close_to_tell": 1}}, "r²SCAN+rVV10 against rev-vdW-DF2": {"on_each_member's_sign": {"agree": 1, "disagree": 0, "too_close_to_tell": 2}, "on_each_pair's_order": {"agree": 2, "disagree": 0, "too_close_to_tell": 1}, "mean_difference": -0.03, "mean_absolute_difference_as_percent_of_the_mean_size": 43.6, "mean_absolute_difference_in_changes_between_members_as_percent_of_their_mean_size": 37.5}, "optB88-vdW against rev-vdW-DF2": {"on_each_member's_sign": {"agree": 3, "disagree": 0}, "on_each_pair's_order": {"agree": 3, "disagree": 0}, "mean_difference": 0.00667, "mean_absolute_difference_as_percent_of_the_mean_size": 35.9, "mean_absolute_difference_in_changes_between_members_as_percent_of_their_mean_size": 34.4}, "RPBE against rev-vdW-DF2": {"on_each_member's_sign": {"agree": 3, "disagree": 0}, "on_each_pair's_order": {"agree": 3, "disagree": 0}, "mean_difference": 0.16, "mean_absolute_difference_as_percent_of_the_mean_size": 164.1, "mean_absolute_difference_in_changes_between_members_as_percent_of_their_mean_size": 196.9}}}, {"quantity": "the barrier, as the rise from the reactants to the highest of them, the top and the products, in eV", "methods_and_checks": ["Plane-wave PAW DFT. rev-vdW-DF2 made the structures and vibrations, from starts that learned potentials proposed, and r²SCAN+rVV10, optB88-vdW and RPBE are single points on those structures. optB88-vdW is close kin to rev-vdW-DF2, so their agreement shows little, and RPBE has no dispersion, so it binds large fragments too weakly. A star marks what is adsorbed. Each fragment is alone in its cell on a clean face, where a film that grows is crowded and rough. Energies are electronic, with no zero-point energy unless they say so. Against 15 barriers of small molecules on Ru, Rh, Ir and NiAl, derived from measurements (three are those of functionals that match molecular beams, one of them RPBE), the mean absolute error was 0.41 eV (46% of the mean size) in rev-vdW-DF2, 0.50 (55%) in r²SCAN+rVV10, 0.35 (39%) in optB88-vdW and 0.16 (18%) in RPBE. On average rev-vdW-DF2 put the 7 from the gas 0.56 eV (77%) too low, the 5 splittings on the surface 0.29 eV (31%) too low and the 3 recombinations 0.28 eV (22%) too high. In rev-vdW-DF2, 29 differences between them of over 0.2 eV (0.87 on average) were 58% off, and 86% had the right sign. So rev-vdW-DF2 missed our pass mark (0.2 eV and 25%, with differences under 50% off and 85% right in sign). RPBE met it. Trends between faces are barely tested. No measured case had a halogen, a precursor or a large ligand, or was on Mo or a silicide. In all 26 whole reactions that were checked against tabulated enthalpies (of metal halides, carbonyls and RuO₄), all four methods put the way from the gaseous precursor to the film too far uphill, by a mean 1.6 to 1.9 eV a molecule (47% to 57% of the mean size). Their spread doesn't show this error, and how it's shared among the steps is unknown."], "members": [{"member": "Rh(100)", "rev-vdW-DF2": 0.65, "r²SCAN+rVV10": 0.59, "optB88-vdW": 0.61, "RPBE": 0.71}, {"member": "Rh(111)", "rev-vdW-DF2": 0.78, "r²SCAN+rVV10": 0.89, "optB88-vdW": 0.86, "RPBE": 1.14}, {"member": "Rh(211)", "note": "The Rh–C distance is already 2.71 Å in the minimum before this saddle, as such a bond is stretched in the reactant too. RhO(Cp)* is 0.36 eV higher in rev-vdW-DF2 in the lowest pose found with no bond past the usual limit. On a rigid slab the saddle has no imaginary mode, so its lowest one is left out of the rates.", "rev-vdW-DF2": 0.27, "r²SCAN+rVV10": 0.32, "optB88-vdW": 0.21, "RPBE": 0.16}], "agreement": {"margin": 0.05, "all methods but RPBE": {"on_each_member's_sign": {"agree": 3, "disagree": 0}, "on_each_pair's_order": {"agree": 3, "disagree": 0}}, "all methods": {"on_each_member's_sign": {"agree": 3, "disagree": 0}, "on_each_pair's_order": {"agree": 3, "disagree": 0}}, "r²SCAN+rVV10 against rev-vdW-DF2": {"on_each_member's_sign": {"agree": 3, "disagree": 0}, "on_each_pair's_order": {"agree": 3, "disagree": 0}, "mean_difference": 0.0333, "mean_absolute_difference_as_percent_of_the_mean_size": 12.9, "mean_absolute_difference_in_changes_between_members_as_percent_of_their_mean_size": 33.3}, "optB88-vdW against rev-vdW-DF2": {"on_each_member's_sign": {"agree": 3, "disagree": 0}, "on_each_pair's_order": {"agree": 3, "disagree": 0}, "mean_difference": -0.00667, "mean_absolute_difference_as_percent_of_the_mean_size": 10.6, "mean_absolute_difference_in_changes_between_members_as_percent_of_their_mean_size": 27.5}, "RPBE against rev-vdW-DF2": {"on_each_member's_sign": {"agree": 3, "disagree": 0}, "on_each_pair's_order": {"agree": 3, "disagree": 0}, "mean_difference": 0.103, "mean_absolute_difference_as_percent_of_the_mean_size": 31.2, "mean_absolute_difference_in_changes_between_members_as_percent_of_their_mean_size": 92.2}}}]}